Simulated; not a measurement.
{"formula": "Bi2WO6", "space_group": "Pca2_1", "property": "point defect", "of": {"defect": "O vacancy", "site": ["O", "4a", 0.2352, 0.5005, 0.7766]}, "method": {"name": "DD-RSH-CAM supercell at one k-point, with the atoms held where r²SCAN left them after a search in PBEsol, and corrected for its size", "program": "VASP 6.6.1, with our DFT code for the band gap and the permittivities, and pydefect 0.10.1 for the correction", "known_error": "Seven anion vacancies' levels were 0.2 eV from measured ones on average."}, "caution": "Some of these results are doubtful; see the notes after them.", "structure": {"cell": {"a": 5.48, "b": 16.569, "c": 5.5}, "sites": [["Bi", "4a", 0.0228, 0.0768, 0], ["Bi", "4a", 0.0242, 0.5768, 0.4917], ["W", "4a", -0.0042, 0.7503, 0.0297], ["O", "4a", 0.0701, 0.1422, 0.6092], ["O", "4a", 0.0755, 0.643, 0.0977], ["O", "4a", 0.2149, 0.7694, 0.7952], ["O", "4a", 0.2283, 0.2688, 0.8498], ["O", "4a", 0.2356, 1.0003, 0.2863], ["O", "4a", 0.2352, 0.5005, 0.7766]], "relaxed_in": "r²SCAN", "starting_structure": "a measured one from the Crystallography Open Database"}, "values": {"host_band_gap_eV": 3.95, "stable_charges": [2, 0], "further_charges_may_be_stable": true, "transition_levels": [{"charges": "+2/0", "above_valence_band_eV": 3.18, "below_conduction_band_eV": 0.77}]}, "ground_state": {"method": "r²SCAN", "program": "our DFT code", "energy_above_hull_meV_per_atom": 0, "magnetic_order": "none"}, "notes_on_the_results": {"notes": ["Charges from +2 to 0 were calculated, in a supercell of 144 atoms whose images lie 11.0 Å apart. There, at one mean-value k-point, away from Γ, VASP relaxed nine defect structures with PBEsol, and then, with r²SCAN, the best at each charge that the defect held. A relaxation stops, often at its first step in the second functional, once it is predicted to gain under 4 meV more in the first or 8 meV in the second, and that gain is counted. One that runs out of steps may have up to 50 meV left. The size correction (after Kumagai and Oba) uses a static permittivity of 34 to 49 by axis. Of three sites it is on the one that is lowest at a charge of +2, by 0.41 and 0.43 eV in PBEsol. Its other charges were started only there, and on another site its levels may differ. Of the six sites that O has, only three were calculated.", "VASP then ran DD-RSH-CAM on three of the defect's structures and on the perfect cell, with the atoms held. Those are the states that were stable in r²SCAN or might become so, and the hybrid hasn't tested any other charge. The valence-band top is the perfect cell's highest level, moved by r²SCAN's step from its k-point to the true top, and the gap of 4.0 eV is DD-RSH-CAM's by our DFT code. These values leave out spin–orbit coupling, which narrows the ground state's gap by 0.03 eV. DD-RSH-CAM's share of exact exchange falls from 100% at short range to 18% at long range, which is the inverse of the crystal's electronic permittivity, and is half way between at 0.4 Å. Where a band edge is made of d levels whose shell isn't full, DD-RSH-CAM's gap can be far too wide: by 1 to 3 eV in the monoxides from MnO to NiO (Liu et al., 2020, J. Phys.: Condens. Matter 32, 015502). In our tests it is 0.7 eV too wide in TiO₂, whose shell is empty, and in LiCoO₂, whose cobalt has no moment, it is 6.5 eV where HSE06 gives 4.2.", "As the Fermi level rises through the gap, the defect's charge goes from +2 to 0. (+2/0) lies 3.18 eV above the valence-band top and 0.77 eV below the conduction-band bottom. It takes more than one electron at once (negative U), and there the charge +1 lies 0.25 eV higher. No negative state was found to be stable in the gap.", "Counting from the valence-band top, the study from r²SCAN's energies, in HSE06's gap of 3.4 eV, has (+2/0) at 2.77 eV. That puts (+2/0) 0.59 eV below HSE06's conduction-band bottom.", "At a charge of +2, its 4 nearest Bi (at first 2.18 to 2.57 Å away) move by 0.1 to 0.4 Å outwards. At a charge of 0, its 4 nearest Bi (at first 2.18 to 2.57 Å away) move by up to 0.1 Å outwards and 0.3 Å inwards.", "No run was made at a negative charge, since the search stops where PBEsol shows no level of the defect's own for more electrons, so such a state isn't ruled out.", "The remaining notes are on the crystal's structure and ground state.", "Without spin–orbit coupling, a wide gap in r²SCAN of an oxide of Bi is typically within about 10% of the measured edge of absorption."]}, "run_times": {"this_property": ["Our DFT code, r²SCAN DFPT permittivity and Born charges with their ground state (36 atoms, 32 k-points, further k-points of its own for the field's response): 5 s on one H100 GPU.", "Our DFT code, RPA@r²SCAN dielectric matrix at one q-point with its ground state (36 atoms, 2 k-points, 2,083 empty bands, 150 eV screening cutoff): 2.1 min on 16 vCPUs (AMD EPYC).", "Our DFT code, DD-RSH-CAM single point (36 atoms, 18 k-points): 3.0 min on 16 vCPUs (AMD EPYC).", "Our DFT code, DD-RSH-CAM's screened stand-in single point with band energies (36 atoms, 18 k-points, bands at 1 k-point): 4.3 min on 16 vCPUs (AMD EPYC).", "Our DFT code, r²SCAN single point (36 atoms, 18 k-points): 54 s on 4 vCPUs (Intel Xeon Platinum 8488C).", "Our DFT code, HSE06 single point with band energies (36 atoms, 18 k-points, bands at 1 k-point): 3.6 min on 16 vCPUs (AMD EPYC).", "Our DFT code, r²SCAN single point with band energies (36 atoms, 36 k-points, bands at 4 k-points): 41 s on 4 vCPUs (AMD EPYC).", "Our DFT code, r²SCAN DFPT Γ-point phonons, permittivity and Born charges with their ground state (36 atoms, 32 k-points, further k-points of its own for the field's response): 10 s on one H100 GPU.", "pydefect, finite-size charge corrections, 12 runs: 2 to 9 s each on 4 vCPUs, summing to 65 s.", "Its runs, timed or not, include those on the perfect crystal, and the semilocal search for the defect's structures."]}}